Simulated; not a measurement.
{"material": "Co on ZnO(0001)", "family": "contacts to zinc oxide and gallium oxide", "design": {"semiconductor": "ZnO", "face": "(0001)", "contact": "Co"}, "name": "Co on ZnO(0001)", "semiconductor": "ZnO", "semiconductor_face": "(0001)", "contact": "Co", "contact_structure": "hcp", "contact_space_group": "P6_3/mmc", "spin": "collinear, started from parallel moments", "terminating_element": null, "segregated_element": null, "method": "Periodic cells of alternating semiconductor and contact, each with two interfaces and its own orientation of the contact, which takes the strain. The learned potential PET-MAD chose each cell's endings and arrangement. Our DFT code then relaxed all but the semiconductor's middle in r²SCAN (PAW, 480 eV). A barrier joins r²SCAN's Fermi level to the bulk's HSE06 band edges through the electrostatic potential in that middle, with spin–orbit coupling in the valence edge. It is the named face's, and the interface energy is the mean of that face's and the opposite one's. The interface energy is against the bulk semiconductor and the strained contact, whose strain energy is r²SCAN's, at the chemical potentials given, which are in the middle of any range that is left free, and against the pure element for any added atoms. What any stress in that crystal adds to their difference is taken out. The comparison with measurements doesn't test that strain energy. The interface energy with no reservoir has each cell at the potentials that favour it least, of those that the two crystals allow. A relaxation has settled once its forces are under 0.12 eV/Å and the next step promises under 0.03 eV, or once they are under 0.35 eV/Å and two steps have gained under 0.03 eV.", "check_against_measurements": {"summary": "This method failed its comparison with measurements on such contacts. Against published electron barriers of 28 contacts on ZnO and β-Ga₂O₃, it was 0.57 eV off (root mean square), and 0.28 eV too low on average. The difference between two contacts was 0.75 eV off, which is worse than the 0.25 eV of predicting none, as it makes barriers vary with the metal far more than measured ones do. Compounds and interface energies are unchecked. That comparison came before the search was made to favour stoichiometric faces, and a rerun of most of its cases was still worse than predicting none. The calculated gaps of ZnO and β-Ga₂O₃ are only 2.50 and 4.19 eV, against a measured 3.35 (as quoted in Allen's thesis, University of Canterbury, 2008) and 4.88 (as quoted by Mock et al., Physical Review B 96, 245205, 2017), so hole barriers are probably too low. So these values are this method's, and aren't known to be a real contact's.", "properties": {}}, "notes": ["on this polar face the barrier is rough, as the potential's slope in the semiconductor's middle is followed in a straight line to the face", "every interface is clean and at 0 K; the search lets the outer 3 to 4 Å of each crystal mix, which for a reactive metal can take up most or all of the contact, as that may be only 11 Å thick", "the search is short and can miss the lowest arrangement, and the barriers have no image lowering or band bending", "the k-mesh is shifted to leave out the zone's centre, so states at a band's very edge aren't sampled; a negative barrier means that the Fermi level lies in the band, and its size is rough", "VASP supplied the band edges' small steps from the k-mesh to the true extrema, and the spin–orbit shift", "in choosing the cells, any more or less O than a stoichiometric face has was priced at whichever end of the semiconductor's range of chemical potentials favours it least", "the search could add or remove outer atoms, so the element that meets the contact needn't be the one that usually ends this face"], "electron_barrier_eV": null, "hole_barrier_eV": null, "hse06_band_gap_eV": 2.5, "interface_energy_J_per_m2": 1.92, "interface_energy_with_no_reservoir_J_per_m2": 1.92, "values_are": "means over the cells", "cells_without_a_result": 0, "barrier_standard_error_eV": null, "barrier_standard_error_is": null, "chemical_potentials_against_the_elements_eV": {"Zn": -1.64, "O": -1.64, "Co": 0.0}, "cells": [{"contact_face": "(0001)", "contact_strains_percent": [0.1, 0.1], "area_angstrom2": 63.6, "formula": "Co84O63Zn63", "electron_barrier_eV": null, "hole_barrier_eV": null, "interface_energy_J_per_m2": 1.91, "rough_electron_barrier_at_the_opposite_face_eV": null, "k_mesh": [4, 4, 1], "largest_force_eV_per_angstrom": 0.085, "relaxation_settled": true, "thickest_mixed_layer_angstrom": 0.0, "contact_atoms": 84, "contact_atoms_over_3.6_angstrom_from_the_semiconductors": 60, "structure_from_the_learned_potential": {"lattice_angstrom": [[-1.619, 8.415, 0.0], [-6.478, -5.61, 0.0], [-0.777, 3.31, 37.328]], "species": ["Co", "Co", "Co", "Co", "Co", "Co", "Co", "Co", "Co", "Co", "Co", "Co", "Co", "Co", "Co", "Co", "Co", "Co", "Co", "Co", "Co", "Co", "Co", "Co", "O", "O", "O", "O", "O", "O", "O", "Zn", "Zn", "Zn", "Zn", "Zn", "Zn", "Zn", "O", "O", "O", "O", "O", "O", "O", "Zn", "Zn", "Zn", "Zn", "Zn", "Zn", "Zn", "O", "O", "O", "O", "O", "O", "O", "Zn", "Zn", "Zn", "Zn", "Zn", "Zn", "Zn", "O", "O", "O", "O", "O", "O", "O", "Zn", "Zn", "Zn", "Zn", "Zn", "Zn", "Zn", "O", "O", "O", "O", "O", "O", "O", "Zn", "Zn", "Zn", "Zn", "Zn", "Zn", "Zn", "O", "O", "O", "O", "O", "O", "O", "Zn", "Zn", "Zn", "Zn", "Zn", "Zn", "Zn", "O", "O", "O", "O", "O", "O", "O", "Zn", "Zn", "Zn", "Zn", "Zn", "Zn", "Zn", "O", "O", "O", "O", "O", "O", "O", "Zn", "Zn", "Zn", "Zn", "Zn", "Zn", "Zn", "O", "O", "O", "O", "O", "O", "O", "Zn", "Zn", "Zn", "Zn", "Zn", "Zn", "Zn", "Co", "Co", "Co", "Co", "Co", "Co", "Co", "Co", "Co", "Co", "Co", "Co", "Co", "Co", "Co", "Co", "Co", "Co", "Co", "Co", "Co", "Co", "Co", "Co", "Co", "Co", "Co", "Co", "Co", "Co", "Co", "Co", "Co", "Co", "Co", "Co", "Co", "Co", "Co", "Co", "Co", "Co", "Co", "Co", "Co", "Co", "Co", "Co", "Co", "Co", "Co", "Co", "Co", "Co", "Co", "Co", "Co", "Co", "Co", "Co"], "cartesian_positions_angstrom": [[-3.547, 3.282, -14.613], [-4.298, 0.891, -14.613], [-1.851, 1.437, -14.613], [-2.723, 5.611, -14.609], [-6.726, 0.441, -14.608], [-1.867, 7.974, -14.608], [-2.717, -0.982, -14.552], [-5.959, 2.849, -14.552], [-1.019, 3.743, -14.553], [-5.107, -1.417, -14.474], [-5.142, 5.138, -14.475], [-5.924, -3.72, -14.474], [-3.23, 1.868, -12.829], [-1.611, 6.542, -12.806], [-1.602, -0.008, -12.782], [-2.419, 4.217, -12.785], [-5.67, 1.397, -12.783], [-3.936, -0.411, -12.604], [-4.851, 3.62, -12.605], [-0.905, 2.397, -12.604], [-3.942, 6.014, -12.592], [-6.467, -0.821, -12.59], [-7.381, 3.217, -12.592], [-4.85, -2.806, -12.529], [-3.331, -0.024, -10.764], [-4.83, 2.898, -10.766], [-1.55, 2.735, -10.768], [-3.332, 5.678, -10.746], [-7.987, 2.852, -10.751], [-6.487, -0.117, -10.748], [-4.854, -2.806, -10.624], [-1.594, -0.852, -10.197], [-1.704, 4.651, -10.198], [-6.414, 1.805, -10.197], [-3.238, 1.868, -10.185], [-6.437, -3.75, -10.019], [-4.882, -0.966, -10.016], [-4.867, 4.71, -10.014], [-1.604, -0.908, -8.224], [-1.648, 4.675, -8.225], [-6.462, 1.845, -8.224], [-3.238, 1.871, -8.22], [-6.476, -3.736, -8.083], [-4.86, 4.675, -8.079], [-4.856, -0.935, -8.08], [-3.228, 5.645, -7.518], [-8.072, 2.78, -7.519], [-6.513, -0.009, -7.519], [-1.645, 2.82, -7.515], [-3.213, 0.015, -7.514], [-4.859, 2.775, -7.513], [-4.859, -2.804, -7.436], [-4.859, -2.803, -5.49], [-6.487, 0.003, -5.556], [-3.231, 0.006, -5.552], [-4.859, 2.797, -5.552], [0.003, -0.007, -5.556], [-1.628, 2.811, -5.553], [-3.234, 5.619, -5.555], [-6.491, -3.747, -4.897], [-1.622, 4.676, -4.892], [-4.859, -0.92, -4.897], [-6.478, 1.868, -4.892], [-1.618, -0.933, -4.892], [-3.239, 1.87, -4.892], [-4.847, 4.668, -4.897], [-6.478, -3.74, -2.929], [-1.619, 4.675, -2.929], [-4.858, -0.935, -2.929], [-6.478, 1.87, -2.929], [-1.619, -0.935, -2.929], [-3.239, 1.87, -2.929], [-4.858, 4.675, -2.929], [-4.858, -2.805, -2.296], [-6.478, 0.0, -2.296], [-3.239, 0.0, -2.296], [-4.858, 2.805, -2.296], [0.0, 0.0, -2.296], [-1.619, 2.805, -2.296], [-3.239, 5.61, -2.296], [-4.858, -2.805, -0.316], [-6.478, 0.0, -0.316], [-3.239, 0.0, -0.316], [-4.858, 2.805, -0.316], [0.0, 0.0, -0.316], [-1.619, 2.805, -0.316], [-3.239, 5.61, -0.316], [-6.478, -3.74, 0.316], [-1.619, 4.675, 0.316], [-4.858, -0.935, 0.316], [-6.478, 1.87, 0.316], [-1.619, -0.935, 0.316], [-3.239, 1.87, 0.316], [-4.858, 4.675, 0.316], [-6.478, -3.74, 2.296], [-1.619, 4.675, 2.296], [-4.858, -0.935, 2.296], [-6.478, 1.87, 2.296], [-1.619, -0.935, 2.296], [-3.239, 1.87, 2.296], [-4.858, 4.675, 2.296], [-4.858, -2.805, 2.929], [-6.478, 0.0, 2.929], [-3.239, 0.0, 2.929], [-4.858, 2.805, 2.929], [0.0, 0.0, 2.929], [-1.619, 2.805, 2.929], [-3.239, 5.61, 2.929], [-4.857, -2.804, 4.905], [-6.477, 0.002, 4.905], [-3.234, -0.0, 4.906], [-4.857, 2.806, 4.906], [-0.003, -0.002, 4.907], [-1.619, 2.806, 4.905], [-3.239, 5.615, 4.906], [-6.477, -3.742, 5.529], [-1.622, 4.676, 5.528], [-4.856, -0.933, 5.528], [-6.479, 1.871, 5.531], [-1.619, -0.935, 5.551], [-3.239, 1.868, 5.532], [-4.856, 4.675, 5.531], [-1.623, 4.673, 7.506], [-4.856, -0.928, 7.506], [-6.471, -3.743, 7.507], [-4.855, 4.675, 7.51], [-6.476, 1.872, 7.51], [-3.238, 1.87, 7.511], [-1.618, -0.934, 7.536], [-6.482, -0.002, 8.122], [-1.614, 2.801, 8.124], [-4.855, -2.798, 8.123], [-4.858, 2.805, 8.129], [-8.089, 2.809, 8.151], [-3.238, 5.602, 8.15], [-3.245, 0.005, 8.152], [-6.5, -0.008, 10.092], [-4.847, -2.78, 10.093], [-1.598, 2.789, 10.094], [-4.858, 2.805, 10.108], [-8.074, 2.808, 10.13], [-3.255, 0.019, 10.131], [-3.245, 5.587, 10.129], [-1.623, -0.936, 10.775], [-3.226, 1.909, 10.837], [-6.454, 1.838, 10.838], [-4.891, 4.667, 10.84], [-6.431, -3.715, 10.848], [-1.615, 4.628, 10.855], [-4.902, -0.914, 10.856], [-4.814, 2.845, 13.017], [-6.436, -1.83, 13.053], [-4.832, -3.705, 13.067], [-2.384, 3.324, 13.067], [-5.611, 0.498, 13.068], [-3.99, 5.208, 13.118], [-7.272, 2.381, 13.129], [-3.182, 0.95, 13.133], [-1.575, 5.68, 13.131], [-3.981, -1.374, 13.135], [-0.792, 1.425, 13.142], [-1.574, -0.894, 13.217], [-5.082, 4.239, 14.951], [-3.48, 2.377, 14.956], [-5.892, 1.918, 14.956], [-6.698, -0.431, 14.973], [-5.093, -2.302, 14.975], [-1.041, 2.853, 14.977], [-2.645, 4.704, 14.988], [-5.894, -4.617, 14.997], [-4.293, 0.032, 14.996], [-2.659, -1.846, 15.039], [-1.833, 7.056, 15.042], [-1.86, 0.515, 15.047], [-5.632, 0.511, 16.937], [-4.808, -3.698, 16.937], [-7.234, 2.382, 16.948], [-1.573, 5.641, 16.948], [-2.39, 3.305, 16.936], [-6.436, -1.83, 16.937], [-0.764, 1.449, 16.952], [-1.578, -0.898, 16.965], [-4.006, 5.168, 16.946], [-4.817, 2.844, 16.93], [-3.21, 0.979, 16.949], [-4.015, -1.364, 16.949], [-6.7, -0.426, 18.881], [-5.892, -4.636, 18.877], [-1.843, 7.05, 18.882], [-2.654, 4.711, 18.877], [-3.47, 2.376, 18.875], [-1.039, 2.849, 18.876], [-1.853, 0.508, 18.881], [-2.663, -1.832, 18.881], [-5.089, 4.24, 18.874], [-5.893, 1.903, 18.88], [-4.287, 0.041, 18.883], [-5.09, -2.299, 18.876], [-5.627, 0.506, 20.842], [-4.816, -3.693, 20.809], [-7.23, 2.364, 20.814], [-1.557, 5.653, 20.811], [-2.395, 3.305, 20.809], [-6.433, -1.814, 20.815], [-0.768, 1.441, 20.802], [-1.57, -0.901, 20.81], [-4.007, 5.179, 20.795], [-4.821, 2.822, 20.81], [-3.216, 0.967, 20.814], [-4.024, -1.349, 20.812]]}, "structure_relaxed_in_r2scan": {"lattice_angstrom": [[-1.619, 8.415, 0.0], [-6.478, -5.61, 0.0], [-0.77, 3.31, 37.928]], "species": ["Co", "Co", "Co", "Co", "Co", "Co", "Co", "Co", "Co", "Co", "Co", "Co", "Co", "Co", "Co", "Co", "Co", "Co", "Co", "Co", "Co", "Co", "Co", "Co", "O", "O", "O", "O", "O", "O", "O", "Zn", "Zn", "Zn", "Zn", "Zn", "Zn", "Zn", "O", "O", "O", "O", "O", "O", "O", "Zn", "Zn", "Zn", "Zn", "Zn", "Zn", "Zn", "O", "O", "O", "O", "O", "O", "O", "Zn", "Zn", "Zn", "Zn", "Zn", "Zn", "Zn", "O", "O", "O", "O", "O", "O", "O", "Zn", "Zn", "Zn", "Zn", "Zn", "Zn", "Zn", "O", "O", "O", "O", "O", "O", "O", "Zn", "Zn", "Zn", "Zn", "Zn", "Zn", "Zn", "O", "O", "O", "O", "O", "O", "O", "Zn", "Zn", "Zn", "Zn", "Zn", "Zn", "Zn", "O", "O", "O", "O", "O", "O", "O", "Zn", "Zn", "Zn", "Zn", "Zn", "Zn", "Zn", "O", "O", "O", "O", "O", "O", "O", "Zn", "Zn", "Zn", "Zn", "Zn", "Zn", "Zn", "O", "O", "O", "O", "O", "O", "O", "Zn", "Zn", "Zn", "Zn", "Zn", "Zn", "Zn", "Co", "Co", "Co", "Co", "Co", "Co", "Co", "Co", "Co", "Co", "Co", "Co", "Co", "Co", "Co", "Co", "Co", "Co", "Co", "Co", "Co", "Co", "Co", "Co", "Co", "Co", "Co", "Co", "Co", "Co", "Co", "Co", "Co", "Co", "Co", "Co", "Co", "Co", "Co", "Co", "Co", "Co", "Co", "Co", "Co", "Co", "Co", "Co", "Co", "Co", "Co", "Co", "Co", "Co", "Co", "Co", "Co", "Co", "Co", "Co"], "cartesian_positions_angstrom": [[-3.544, 3.292, -14.791], [-4.318, 0.89, -14.783], [-1.85, 1.427, -14.784], [-2.72, 5.614, -14.797], [-6.741, 0.439, -14.788], [-1.865, 7.973, -14.782], [-2.703, -0.957, -14.716], [-5.949, 2.824, -14.728], [-1.056, 3.741, -14.723], [-5.131, -1.422, -14.638], [-5.141, 5.155, -14.625], [-5.916, -3.732, -14.625], [-3.245, 1.874, -12.954], [-1.635, 6.549, -12.936], [-1.606, 0.021, -12.886], [-2.462, 4.225, -12.892], [-5.677, 1.375, -12.891], [-3.921, -0.442, -12.71], [-4.911, 3.609, -12.712], [-0.902, 2.448, -12.701], [-3.999, 6.005, -12.667], [-6.447, -0.841, -12.687], [-7.393, 3.259, -12.675], [-4.862, -2.799, -12.603], [-3.267, -0.01, -10.77], [-4.846, 2.837, -10.766], [-1.592, 2.775, -10.763], [-3.27, 5.63, -10.769], [-8.054, 2.824, -10.757], [-6.476, -0.044, -10.762], [-4.853, -2.806, -10.612], [-1.606, -0.906, -10.152], [-1.642, 4.663, -10.154], [-6.452, 1.846, -10.152], [-3.238, 1.868, -10.154], [-6.47, -3.748, -10.063], [-4.862, -0.934, -10.069], [-4.849, 4.677, -10.066], [-1.61, -0.929, -8.177], [-1.627, 4.675, -8.178], [-6.471, 1.859, -8.175], [-3.236, 1.868, -8.178], [-6.481, -3.743, -8.102], [-4.849, 4.67, -8.105], [-4.854, -0.93, -8.106], [-3.229, 5.622, -7.511], [-8.085, 2.791, -7.512], [-6.49, -0.004, -7.513], [-1.631, 2.811, -7.513], [-3.222, 0.007, -7.513], [-4.855, 2.787, -7.513], [-4.854, -2.805, -7.491], [-4.856, -2.806, -5.521], [-6.48, -0.001, -5.542], [-3.232, 0.002, -5.542], [-4.857, 2.798, -5.541], [0.003, -0.005, -5.541], [-1.622, 2.807, -5.541], [-3.234, 5.612, -5.541], [-6.48, -3.742, -4.904], [-1.618, 4.674, -4.899], [-4.856, -0.931, -4.904], [-6.476, 1.867, -4.899], [-1.617, -0.935, -4.899], [-3.237, 1.869, -4.899], [-4.853, 4.671, -4.904], [-6.478, -3.74, -2.929], [-1.619, 4.675, -2.929], [-4.858, -0.935, -2.929], [-6.478, 1.87, -2.929], [-1.619, -0.935, -2.929], [-3.239, 1.87, -2.929], [-4.858, 4.675, -2.929], [-4.858, -2.805, -2.296], [-6.478, 0.0, -2.296], [-3.239, 0.0, -2.296], [-4.858, 2.805, -2.296], [0.0, 0.0, -2.296], [-1.619, 2.805, -2.296], [-3.239, 5.61, -2.296], [-4.858, -2.805, -0.316], [-6.478, 0.0, -0.316], [-3.239, 0.0, -0.316], [-4.858, 2.805, -0.316], [0.0, 0.0, -0.316], [-1.619, 2.805, -0.316], [-3.239, 5.61, -0.316], [-6.478, -3.74, 0.316], [-1.619, 4.675, 0.316], [-4.858, -0.935, 0.316], [-6.478, 1.87, 0.316], [-1.619, -0.935, 0.316], [-3.239, 1.87, 0.316], [-4.858, 4.675, 0.316], [-6.478, -3.74, 2.296], [-1.619, 4.675, 2.296], [-4.858, -0.935, 2.296], [-6.478, 1.87, 2.296], [-1.619, -0.935, 2.296], [-3.239, 1.87, 2.296], [-4.858, 4.675, 2.296], [-4.858, -2.805, 2.929], [-6.478, 0.0, 2.929], [-3.239, 0.0, 2.929], [-4.858, 2.805, 2.929], [0.0, 0.0, 2.929], [-1.619, 2.805, 2.929], [-3.239, 5.61, 2.929], [-4.858, -2.806, 4.898], [-6.476, -0.0, 4.898], [-3.233, -0.003, 4.9], [-4.857, 2.804, 4.899], [-0.004, -0.003, 4.9], [-1.618, 2.804, 4.898], [-3.238, 5.615, 4.9], [-6.476, -3.743, 5.532], [-1.621, 4.675, 5.529], [-4.855, -0.934, 5.53], [-6.48, 1.87, 5.531], [-1.618, -0.935, 5.556], [-3.237, 1.866, 5.531], [-4.855, 4.676, 5.529], [-1.624, 4.672, 7.499], [-4.855, -0.93, 7.5], [-6.472, -3.745, 7.502], [-4.855, 4.677, 7.499], [-6.48, 1.87, 7.501], [-3.235, 1.867, 7.502], [-1.618, -0.934, 7.533], [-6.481, -0.003, 8.127], [-1.613, 2.802, 8.131], [-4.855, -2.8, 8.129], [-4.857, 2.805, 8.12], [-8.088, 2.808, 8.162], [-3.238, 5.6, 8.155], [-3.246, 0.005, 8.159], [-6.499, -0.01, 10.095], [-4.848, -2.782, 10.097], [-1.597, 2.791, 10.1], [-4.857, 2.805, 10.091], [-8.076, 2.808, 10.141], [-3.256, 0.018, 10.138], [-3.243, 5.587, 10.133], [-1.624, -0.938, 10.764], [-3.229, 1.909, 10.82], [-6.449, 1.842, 10.821], [-4.888, 4.663, 10.823], [-6.436, -3.717, 10.844], [-1.616, 4.636, 10.847], [-4.896, -0.916, 10.847], [-4.818, 2.84, 13.006], [-6.44, -1.835, 13.076], [-4.826, -3.688, 13.088], [-2.378, 3.303, 13.088], [-5.631, 0.493, 13.091], [-3.969, 5.21, 13.143], [-7.288, 2.396, 13.156], [-3.186, 0.924, 13.163], [-1.578, 5.688, 13.18], [-3.974, -1.379, 13.183], [-0.8, 1.418, 13.198], [-1.576, -0.896, 13.292], [-5.093, 4.232, 15.033], [-3.479, 2.387, 15.038], [-5.883, 1.913, 15.033], [-6.694, -0.432, 15.06], [-5.104, -2.306, 15.061], [-1.044, 2.863, 15.068], [-2.648, 4.712, 15.08], [-5.897, -4.622, 15.091], [-4.29, 0.033, 15.088], [-2.666, -1.853, 15.15], [-1.826, 7.06, 15.153], [-1.866, 0.518, 15.158], [-5.643, 0.515, 17.129], [-4.801, -3.69, 17.143], [-7.234, 2.387, 17.155], [-1.583, 5.638, 17.152], [-2.393, 3.295, 17.143], [-6.438, -1.83, 17.144], [-0.76, 1.443, 17.162], [-1.576, -0.902, 17.176], [-4.003, 5.166, 17.159], [-4.818, 2.842, 17.133], [-3.211, 0.973, 17.158], [-4.013, -1.358, 17.154], [-6.696, -0.424, 19.136], [-5.894, -4.643, 19.146], [-1.841, 7.052, 19.142], [-2.648, 4.716, 19.155], [-3.468, 2.38, 19.144], [-1.038, 2.856, 19.138], [-1.859, 0.509, 19.144], [-2.671, -1.836, 19.151], [-5.093, 4.229, 19.152], [-5.887, 1.899, 19.146], [-4.288, 0.039, 19.136], [-5.096, -2.306, 19.148], [-5.636, 0.507, 21.197], [-4.82, -3.674, 21.161], [-7.23, 2.376, 21.152], [-1.564, 5.647, 21.159], [-2.412, 3.29, 21.166], [-6.449, -1.811, 21.155], [-0.771, 1.443, 21.134], [-1.56, -0.908, 21.152], [-4.01, 5.175, 21.152], [-4.83, 2.825, 21.165], [-3.219, 0.959, 21.155], [-4.024, -1.343, 21.16]]}}, {"contact_face": "(0001)", "contact_strains_percent": [-0.9, -0.9], "area_angstrom2": 36.3, "formula": "Co49O36Zn36", "electron_barrier_eV": null, "hole_barrier_eV": null, "interface_energy_J_per_m2": 1.92, "rough_electron_barrier_at_the_opposite_face_eV": null, "k_mesh": [6, 6, 1], "largest_force_eV_per_angstrom": 0.099, "relaxation_settled": true, "thickest_mixed_layer_angstrom": 0.0, "contact_atoms": 49, "contact_atoms_over_3.6_angstrom_from_the_semiconductors": 35, "structure_from_the_learned_potential": {"lattice_angstrom": [[6.478, 0.0, 0.0], [-3.239, 5.61, 0.0], [2.613, -1.805, 37.379]], "species": ["Co", "Co", "Co", "Co", "Co", "Co", "Co", "Co", "Co", "Co", "Co", "Co", "Co", "Co", "O", "O", "O", "O", "Zn", "Zn", "Zn", "Zn", "O", "O", "O", "O", "Zn", "Zn", "Zn", "Zn", "O", "O", "O", "O", "Zn", "Zn", "Zn", "Zn", "O", "O", "O", "O", "Zn", "Zn", "Zn", "Zn", "O", "O", "O", "O", "Zn", "Zn", "Zn", "Zn", "O", "O", "O", "O", "Zn", "Zn", "Zn", "Zn", "O", "O", "O", "O", "Zn", "Zn", "Zn", "Zn", "O", "O", "O", "O", "Zn", "Zn", "Zn", "Zn", "O", "O", "O", "O", "Zn", "Zn", "Zn", "Zn", "Co", "Co", "Co", "Co", "Co", "Co", "Co", "Co", "Co", "Co", "Co", "Co", "Co", "Co", "Co", "Co", "Co", "Co", "Co", "Co", "Co", "Co", "Co", "Co", "Co", "Co", "Co", "Co", "Co", "Co", "Co", "Co", "Co", "Co", "Co"], "cartesian_positions_angstrom": [[5.059, 0.276, -14.579], [0.939, 1.105, -14.579], [3.716, 4.263, -14.577], [-0.937, 2.656, -14.557], [1.415, 3.492, -14.555], [-0.486, 5.11, -14.554], [3.237, 1.881, -14.492], [-0.001, 3.75, -12.747], [-0.455, 1.319, -12.707], [2.335, 4.573, -12.699], [-1.887, 5.362, -12.694], [3.637, 0.483, -12.566], [1.831, 2.232, -12.565], [4.248, 2.92, -12.565], [3.243, 5.612, -11.043], [3.381, 0.058, -10.671], [4.741, 2.896, -10.668], [1.6, 2.659, -10.668], [-0.117, 1.882, -10.159], [-1.544, 4.768, -10.159], [1.669, 4.566, -10.158], [3.239, 1.869, -9.986], [-0.036, 1.862, -8.204], [1.647, 4.65, -8.203], [-1.608, 4.714, -8.204], [3.239, 1.872, -8.051], [-1.617, 2.847, -7.5], [3.239, 5.611, -7.512], [1.582, 2.789, -7.499], [0.034, 5.588, -7.498], [-0.0, 0.003, -5.558], [4.86, 2.818, -5.544], [0.008, 5.604, -5.543], [1.608, 2.804, -5.544], [1.624, 4.671, -4.89], [3.238, 1.871, -4.903], [-1.618, 4.684, -4.89], [-0.009, 1.869, -4.891], [1.619, 4.675, -2.929], [3.239, 1.87, -2.929], [-1.619, 4.675, -2.929], [0.0, 1.87, -2.929], [0.0, 0.0, -2.296], [4.858, 2.805, -2.296], [0.0, 5.61, -2.296], [1.619, 2.805, -2.296], [0.0, 0.0, -0.316], [4.858, 2.805, -0.316], [0.0, 5.61, -0.316], [1.619, 2.805, -0.316], [1.619, 4.675, 0.316], [3.239, 1.87, 0.316], [-1.619, 4.675, 0.316], [0.0, 1.87, 0.316], [1.619, 4.675, 2.296], [3.239, 1.87, 2.296], [-1.619, 4.675, 2.296], [0.0, 1.87, 2.296], [0.0, 0.0, 2.929], [4.858, 2.805, 2.929], [0.0, 5.61, 2.929], [1.619, 2.805, 2.929], [-0.001, 0.002, 4.906], [4.859, 2.806, 4.909], [0.001, 5.608, 4.906], [1.623, 2.806, 4.906], [1.62, 4.674, 5.534], [3.239, 1.866, 5.532], [-1.621, 4.677, 5.532], [0.004, 1.871, 5.53], [1.622, 4.674, 7.513], [-1.626, 4.68, 7.512], [0.011, 1.876, 7.509], [3.243, 1.859, 7.513], [-1.616, 2.805, 8.109], [1.631, 2.806, 8.142], [6.472, 0.009, 8.144], [-0.001, 5.598, 8.146], [-1.615, 2.807, 10.085], [1.66, 2.804, 10.116], [-0.021, 0.035, 10.118], [-0.011, 5.571, 10.122], [3.29, 1.83, 10.81], [-1.678, 4.658, 10.82], [0.011, 1.929, 10.827], [1.627, 4.666, 10.873], [-1.552, 2.75, 13.044], [3.072, 4.348, 13.087], [0.758, 3.558, 13.091], [4.468, 0.353, 13.098], [0.317, 1.133, 13.15], [-1.081, 5.174, 13.157], [2.594, 1.945, 13.165], [-0.177, 2.48, 14.992], [-2.008, 4.078, 14.994], [4.004, 1.696, 15.0], [5.843, 0.068, 15.009], [0.314, 4.884, 15.012], [2.142, 3.299, 15.013], [1.685, 0.878, 15.05], [2.614, 1.952, 16.978], [-1.551, 2.75, 16.969], [3.078, 4.353, 16.97], [4.461, 0.349, 16.971], [0.76, 3.548, 16.971], [-1.087, 5.149, 16.977], [0.294, 1.147, 16.976], [2.15, 3.284, 18.919], [-2.016, 4.084, 18.916], [5.85, 0.077, 18.917], [4.0, 1.681, 18.919], [0.3, 4.887, 18.916], [1.687, 0.88, 18.92], [-0.164, 2.482, 18.916], [2.612, 1.948, 20.867], [-1.55, 2.747, 20.856], [3.071, 4.357, 20.863], [4.47, 0.345, 20.863], [0.762, 3.552, 20.857], [-1.09, 5.152, 20.856], [0.295, 1.14, 20.863]]}, "structure_relaxed_in_r2scan": {"lattice_angstrom": [[6.478, 0.0, 0.0], [-3.239, 5.61, 0.0], [2.568, -1.777, 38.179]], "species": ["Co", "Co", "Co", "Co", "Co", "Co", "Co", "Co", "Co", "Co", "Co", "Co", "Co", "Co", "O", "O", "O", "O", "Zn", "Zn", "Zn", "Zn", "O", "O", "O", "O", "Zn", "Zn", "Zn", "Zn", "O", "O", "O", "O", "Zn", "Zn", "Zn", "Zn", "O", "O", "O", "O", "Zn", "Zn", "Zn", "Zn", "O", "O", "O", "O", "Zn", "Zn", "Zn", "Zn", "O", "O", "O", "O", "Zn", "Zn", "Zn", "Zn", "O", "O", "O", "O", "Zn", "Zn", "Zn", "Zn", "O", "O", "O", "O", "Zn", "Zn", "Zn", "Zn", "O", "O", "O", "O", "Zn", "Zn", "Zn", "Zn", "Co", "Co", "Co", "Co", "Co", "Co", "Co", "Co", "Co", "Co", "Co", "Co", "Co", "Co", "Co", "Co", "Co", "Co", "Co", "Co", "Co", "Co", "Co", "Co", "Co", "Co", "Co", "Co", "Co", "Co", "Co", "Co", "Co", "Co", "Co"], "cartesian_positions_angstrom": [[5.114, 0.254, -14.853], [0.978, 1.095, -14.803], [3.778, 4.263, -14.817], [-0.918, 2.662, -14.881], [1.454, 3.44, -14.876], [-0.395, 5.106, -14.857], [3.289, 1.873, -14.564], [0.03, 3.705, -13.017], [-0.485, 1.271, -12.916], [2.362, 4.532, -12.938], [-1.868, 5.384, -12.864], [3.64, 0.444, -12.639], [1.848, 2.214, -12.59], [4.284, 2.924, -12.624], [3.25, 5.607, -10.942], [3.295, 0.031, -10.692], [4.797, 2.84, -10.673], [1.619, 2.733, -10.678], [-0.058, 1.854, -10.155], [-1.603, 4.722, -10.137], [1.66, 4.638, -10.165], [3.244, 1.864, -10.007], [-0.019, 1.86, -8.177], [1.633, 4.665, -8.186], [-1.619, 4.693, -8.166], [3.237, 1.867, -8.062], [-1.611, 2.824, -7.505], [3.235, 5.609, -7.509], [1.593, 2.802, -7.512], [0.017, 5.589, -7.504], [-0.004, 0.001, -5.544], [4.858, 2.812, -5.536], [0.001, 5.605, -5.536], [1.609, 2.806, -5.541], [1.618, 4.672, -4.895], [3.234, 1.871, -4.907], [-1.623, 4.679, -4.896], [-0.007, 1.87, -4.896], [1.619, 4.675, -2.929], [3.239, 1.87, -2.929], [-1.619, 4.675, -2.929], [0.0, 1.87, -2.929], [0.0, 0.0, -2.296], [4.858, 2.805, -2.296], [0.0, 5.61, -2.296], [1.619, 2.805, -2.296], [0.0, 0.0, -0.316], [4.858, 2.805, -0.316], [0.0, 5.61, -0.316], [1.619, 2.805, -0.316], [1.619, 4.675, 0.316], [3.239, 1.87, 0.316], [-1.619, 4.675, 0.316], [0.0, 1.87, 0.316], [1.619, 4.675, 2.296], [3.239, 1.87, 2.296], [-1.619, 4.675, 2.296], [0.0, 1.87, 2.296], [0.0, 0.0, 2.929], [4.858, 2.805, 2.929], [0.0, 5.61, 2.929], [1.619, 2.805, 2.929], [-0.004, 0.002, 4.902], [4.856, 2.806, 4.905], [-0.001, 5.608, 4.903], [1.62, 2.807, 4.903], [1.618, 4.676, 5.549], [3.236, 1.868, 5.544], [-1.624, 4.678, 5.543], [0.001, 1.872, 5.543], [1.621, 4.673, 7.522], [-1.626, 4.68, 7.518], [0.011, 1.874, 7.517], [3.24, 1.858, 7.519], [-1.617, 2.804, 8.129], [1.63, 2.805, 8.17], [6.474, 0.007, 8.169], [-0.001, 5.599, 8.17], [-1.619, 2.806, 10.1], [1.655, 2.803, 10.147], [-0.018, 0.032, 10.145], [-0.015, 5.575, 10.146], [3.28, 1.837, 10.823], [-1.666, 4.657, 10.829], [0.004, 1.92, 10.834], [1.624, 4.671, 10.875], [-1.579, 2.778, 13.089], [3.053, 4.38, 13.186], [0.738, 3.567, 13.172], [4.435, 0.378, 13.184], [0.292, 1.151, 13.261], [-1.098, 5.207, 13.258], [2.565, 1.976, 13.272], [-0.176, 2.524, 15.157], [-2.016, 4.114, 15.16], [4.013, 1.728, 15.164], [5.846, 0.108, 15.188], [0.309, 4.924, 15.174], [2.14, 3.33, 15.185], [1.689, 0.916, 15.229], [2.593, 1.956, 17.296], [-1.577, 2.754, 17.288], [3.056, 4.359, 17.276], [4.431, 0.352, 17.276], [0.737, 3.549, 17.277], [-1.112, 5.151, 17.285], [0.27, 1.156, 17.279], [2.147, 3.31, 19.286], [-2.022, 4.105, 19.303], [5.847, 0.1, 19.226], [4.004, 1.695, 19.297], [0.298, 4.907, 19.293], [1.678, 0.898, 19.286], [-0.166, 2.501, 19.296], [2.584, 1.951, 21.336], [-1.582, 2.759, 21.344], [3.045, 4.376, 21.34], [4.456, 0.332, 21.339], [0.721, 3.539, 21.353], [-1.096, 5.153, 21.349], [0.248, 1.124, 21.348]]}}], "notes_on_the_results": {"why_null": "Values of electron_barrier_eV, hole_barrier_eV, barrier_standard_error_eV, barrier_standard_error_is and rough_electron_barrier_at_the_opposite_face_eV that aren't known to be sound are left out.", "notes": ["the learned potential has no spin; in r²SCAN the moments were started parallel, and some may have turned over; no other start was tried, though another order may lie lower, and the real crystal may be antiferromagnetic or nonmagnetic"]}, "run_times": ["structure search with the learned potential PET-MAD, 2 runs (121 to 210 atoms): 828 to 965 s each on 16 vCPUs (AMD EPYC, Intel Xeon).", "r²SCAN relaxation in our DFT code, 2 runs (121 to 210 atoms): 727 to 1,829 s each on 16 vCPUs (AMD EPYC).", "r²SCAN single point in our DFT code (210 atoms): 8,845 s on 60 vCPUs (Intel Xeon).", "r²SCAN single point in our DFT code (121 atoms): 363 s on 60 vCPUs (AMD EPYC).", "r²SCAN relaxation of the bulk contact, strained and unstrained, in our DFT code, 2 runs (2 atoms): 16 to 39 s each on 4 vCPUs (AMD EPYC, Intel Xeon)."]}